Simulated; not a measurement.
{"step": "RhCl(CO)2* → Rh(CO)2* + Cl*", "covered_by": "O*, 10 in the cell, or 9.9 a nm²", "face": "Rh(111)", "about": "Part of a network of reactions for the thermal atomic layer deposition of Rh on itself. The slab was cut from the crystal at rev-vdW-DF2's lattice (a = 3.811 Å), and is 6.6 Å thick, with its lowest 50% of atoms held. In rev-vdW-DF2's tests of this slab with Cl, CO and an adatom, a finer k-mesh than the energies' moved an energy of adsorption by up to 0.01 eV (0.6%), a wider cell (where the site was the same) by 0.04 eV (2.1%), and more held layers by 0.06 eV (3.0%), where the percentages are of those energies' mean size. The clean slab has no moment in rev-vdW-DF2, but r²SCAN+rVV10 has a magnetic state that is 3 meV an atom lower, which isn't used.", "method": "Plane-wave PAW DFT in our DFT code. rev-vdW-DF2 made the structures and vibrations, from starts that learned potentials proposed, and r²SCAN+rVV10, optB88-vdW and RPBE are single points on those structures. optB88-vdW is close kin to rev-vdW-DF2, so their agreement shows little. RPBE has no dispersion, so it binds large fragments too weakly, to the slab and to each other. A star marks what is adsorbed. Energies are electronic, with no zero-point energy unless they say so. PET-MAD ran with D3 dispersion. The slab is Rh64, with its lowest 32 atoms held, in a cell of 1.01 nm² by 25 Å, with a dipole correction. Its k-mesh is 2×2 shifted for structures and 3×3 shifted for energies, which are extrapolated from a Gaussian smearing of 0.2 eV. Each energy had a search for lower electronic states. rev-vdW-DF2's also tested for a magnet, and the other methods have spin only where it found one. In a bond or a structure the slab's atoms are marked (s) and the layer's (l), and z is from the slab's highest atom under the layer alone. Atoms count as bonded within 1.22 times the sum of their covalent radii plus 0.1 Å, and hollows of different stacking aren't told apart. Wavenumbers are with the slab held still, so by the reduced mass the stretch of a bond to one of its atoms is too low, by up to about half where that atom is much the lighter. The layer is held still too, so the stretch of a heavy atom's bond to one of its light atoms can be several times too low. The layer's copies are spectators, and whatever the equation names is added to them. Every structure has that same count, which stay whole on the slab but are arranged anew, and its energy is taken against the layer alone, as its own search arranged it, which needn't be the lowest way. What is added can squeeze the spectators into the rest of a small cell, which can cost more than on a wide face at this coverage. Only a metal atom that is added, bare or in a complex, may bond to spectators, and not if one of its ligands is their like. Any other bond to one counts as another species, and so as another step. Whether such a layer would form, or last at a process's temperature, isn't tested here. Each reactant and product is at its lowest found, in a cell of its own with the whole layer. But RhCl(CO)2* was sought by landing the free molecule, so a lower form may lie behind a barrier. A path may pass through such a form, and the values still count from the given one.", "the_layer_alone_in_rev-vdW-DF2": {"copies_by_their_bonds": {"O to 3 Rh": 10}}, "search": "The learned potential PET-MAD began 18 scans and 40 guesses with the bonds half made, tried tops in 96 further arrangements of the spectators, and refined the lowest. DFT tried 3 of its lowest paths, and a lower one may exist. Moves between sites, of the spectators too, are taken to be faster than the step.", "known_errors": ["Against 15 barriers of small molecules on Ru, Rh, Ir and NiAl, derived from measurements (three are those of functionals that match molecular beams, one of them RPBE), the mean absolute error was 0.41 eV (46% of the mean size) in rev-vdW-DF2, 0.50 (55%) in r²SCAN+rVV10, 0.35 (39%) in optB88-vdW and 0.16 (18%) in RPBE. On average rev-vdW-DF2 put the 7 from the gas 0.56 eV (77%) too low, the 5 splittings on the surface 0.29 eV (31%) too low and the 3 recombinations 0.28 eV (22%) too high. In rev-vdW-DF2, 29 differences between them of over 0.2 eV (0.87 on average) were 58% off, and 86% had the right sign. So rev-vdW-DF2 missed our pass mark (0.2 eV and 25%, with differences under 50% off and 85% right in sign). RPBE met it. Trends between faces are barely tested. No measured case had a halogen, a precursor or a large ligand, or was on Mo or a silicide.", "In all 26 whole reactions that were checked against tabulated enthalpies (of metal halides, carbonyls and RuO₄), all four methods put the way from the gaseous precursor to the film too far uphill, by a mean 1.6 to 1.9 eV a molecule (47% to 57% of the mean size). Their spread doesn't show this error, and how it's shared among the steps is unknown.", "That check is of clean faces. Among spectators only two values were checked, water's binding among O on Ru and CO's barrier to burning among O on Rh (with 0.44 of a layer, against the measured 0.5), and the mean absolute error was 0.18 eV (20% of the mean size) in rev-vdW-DF2, 0.33 (37%) in r²SCAN+rVV10, 0.18 (21%) in optB88-vdW and 0.27 (30%) in RPBE. These are too few for a pass.", "A lower arrangement may exist. A fragment that is no step's reactant has seldom had such a start.", "Of 161 random states and tops on covered faces, a search twice as long from another seed found one lower by over 0.1 eV for 29 (18%), by 1.12 eV at most, and only a higher one for 25. It found one for 1 of the 2 that had none.", "In 14 random cases with no spin in the narrower cells, VASP's r²SCAN+rVV10 gave the saddles' heights over their two ends within 0.008 eV of this program's on average (1.0% of their mean size), and 0.04 eV at worst."], "outcome": "The top is a saddle that was converged on DFT's forces, with a negative curvature along its mode. DFT relaxations from its two sides gave the structures before and after it. Those could stop at 0.05 eV/Å, so either may be a shelf and no true minimum.", "top_above_the_reactants_eV": {"covered": {"rev-vdW-DF2": 0.69, "r²SCAN+rVV10": 0.66, "optB88-vdW": 0.7, "RPBE": 0.72, "range": "0.06 eV, 9% of their mean size (0.04 eV without RPBE)"}, "clean": {"rev-vdW-DF2": 0.23, "r²SCAN+rVV10": 0.25, "optB88-vdW": 0.24, "RPBE": 0.19}}, "top_above_the_free_molecule_eV": {"covered": {"rev-vdW-DF2": -1.26, "r²SCAN+rVV10": -1.7, "optB88-vdW": -1.37, "RPBE": 0.29, "range": "1.99 eV, 172% of their mean size (0.44 eV without RPBE)", "signs": "differ, but only by RPBE's"}, "clean": {"rev-vdW-DF2": -3.34, "r²SCAN+rVV10": -3.88, "optB88-vdW": -3.3, "RPBE": -1.73}}, "top_above_the_products_eV": {"covered": {"rev-vdW-DF2": 0.15, "r²SCAN+rVV10": 0.13, "optB88-vdW": 0.19, "RPBE": 0.3, "range": "0.17 eV, 88% of their mean size (0.06 eV without RPBE)"}, "clean": {"rev-vdW-DF2": 0.48, "r²SCAN+rVV10": 0.56, "optB88-vdW": 0.39, "RPBE": 0.28}}, "reaction_energy_eV": {"covered": {"rev-vdW-DF2": 0.54, "r²SCAN+rVV10": 0.54, "optB88-vdW": 0.51, "RPBE": 0.42, "range": "0.12 eV, 24% of their mean size (0.03 eV without RPBE)", "signs": "agree"}, "clean": {"rev-vdW-DF2": -0.25, "r²SCAN+rVV10": -0.31, "optB88-vdW": -0.15, "RPBE": -0.09}}, "rise_of_the_top_from_the_clean_face_eV": {"rev-vdW-DF2": 2.08, "r²SCAN+rVV10": 2.18, "optB88-vdW": 1.93, "RPBE": 2.02, "range": "0.25 eV, 12% of their mean size (0.25 eV without RPBE)", "signs": "agree"}, "entrance": "PET-MAD pressed the molecule through the layer onto the slab and lifted it off in several ways, and DFT relaxed only the highest point of the lowest one or two, with the height of its centre held and springs that keep its bonds from stretching far, which can raise it. A point whose layer then moved by over 0.8 Å is passed over, so the easiest way in may be lower. It lay 2.5 Å from the slab, and at -0.57 eV against the free molecule in rev-vdW-DF2. So no clear barrier over the gas was seen, but the potential may hide one further in. In rev-vdW-DF2 it takes 1.8 eV/Å to hold it there, so it's on a steep slope, and the top lies elsewhere.", "rates": {"about": "By transition-state theory, at kT/h over the highest in free energy of the top and the two sides, with no tunnelling, diffusion or count of equivalent paths. Where two fragments meet, a constant is per site, and is to be multiplied by both coverages. The adsorbate's atoms vibrate harmonically on a rigid slab, with imaginary modes and those under 50 cm⁻¹ raised to that, which understates the entropy of what is loosely bound. They leave out the layer's own vibrations and the entropy of its arrangements.", "°C": [200, 300, 400], "forward": {"rev-vdW-DF2_zero_point_change_to_the_top_eV": -0.03, "rev-vdW-DF2_prefactor_over_the_top_at_300_°C_per_s": "5.7e+12", "log10_rate_constant_per_s": {"rev-vdW-DF2": [5.7, 6.9, 7.8], "r²SCAN+rVV10": [5.9, 7.1, 8.0], "optB88-vdW": [5.6, 6.9, 7.8], "RPBE": [5.3, 6.7, 7.6], "range": [0.6, 0.4, 0.4], "range_without_RPBE": [0.3, 0.2, 0.2]}}, "backward": {"rev-vdW-DF2_zero_point_change_to_the_top_eV": -0.02, "rev-vdW-DF2_prefactor_over_the_top_at_300_°C_per_s": "2.5e+12", "log10_rate_constant_per_s": {"rev-vdW-DF2": [11.0, 11.2, 11.4], "r²SCAN+rVV10": [11.2, 11.4, 11.6], "optB88-vdW": [10.6, 10.9, 11.1], "RPBE": [9.4, 10.0, 10.3], "range": [1.8, 1.4, 1.3], "range_without_RPBE": [0.6, 0.5, 0.5]}}, "from_the_gas": {"about": "Of an ideal gas that is trapped at every collision, and then either leaves or takes this step, on 15 sites a nm². It assumes a free way to where the path begins, which may be a ready hole in the layer, so the real chance may be orders of magnitude lower.", "collisions_per_site_and_s_at_10_Pa": [5800.0, 5300.0, 4900.0], "log10_chance_per_collision_if_the_way_in_is_free": {"rev-vdW-DF2": [0.0, 0.0, 0.0], "r²SCAN+rVV10": [0.0, 0.0, 0.0], "optB88-vdW": [0.0, 0.0, 0.0], "RPBE": [-9.2, -8.5, -7.9], "range": [9.2, 8.5, 7.9], "range_without_RPBE": [0.0, 0.0, 0.0]}}}, "in_rev-vdW-DF2": {"apart": {"RhCl(CO)2*": "Rh to 1 Rh; Cl to 1 Rh; Rh to a spectator's O", "Rh(CO)2*": "Rh to 1 Rh; Rh to a spectator's O (×2)", "Cl*": "Cl to 1 Rh"}, "along_the_path": {"before": {"eV_against_the_top_on_the_structures_mesh": -0.57, "parting_Rh1–Cl6_Å": 2.37, "bonded": "Rh to 1 Rh; Cl to 1 Rh; Rh to a spectator's O"}, "top": {"eV_against_the_top_on_the_structures_mesh": 0.0, "parting_Rh1–Cl6_Å": 2.77, "bonded": "Rh to 1 Rh; Cl to 1 Rh; Rh to a spectator's O"}, "after": {"eV_against_the_top_on_the_structures_mesh": -0.02, "parting_Rh1–Cl6_Å": 3.49, "bonded": "Rh to 2 Rh; Cl to 1 Rh; Rh to a spectator's O"}}, "at_the_top": {"bonds_to_the_slab_Å": {"Rh1–Rh(s)": [2.68], "Cl6–Rh(s)": [2.35]}, "own_bonds_Å": {"Rh1–C2": 1.86, "C2–O3": 1.15, "Rh1–C4": 1.86, "C4–O5": 1.15, "Rh1–Cl6": 2.77}, "bader_charge_e": 0.23, "bader_charges_e": {"Rh1": 0.65, "C2": 1.04, "O3": -1.07, "C4": 1.05, "O5": -1.06, "Cl6": -0.38}, "work_function_eV": {"the_layer_alone": 6.58, "with_it": 6.07}, "wavenumbers_cm-1": "38i 28 53 78 79 86 111 135 169 239 346 396 456 466 480 569 2020 2071", "to_the_nearest_spectators_Å": ["Rh1–O(l) 2.02", "Cl6–O(l) 3.12", "C2–O(l) 3.18"], "structure_Å": "Rh1 0.00 0.00 2.36; C2 1.59 0.34 3.28; O3 2.53 0.53 3.89; C4 -0.40 -1.30 3.63; O5 -0.65 -2.15 4.36; Cl6 -1.29 2.45 2.18; Rh(s) -0.24 0.51 -0.26; Rh(s) -1.57 2.80 -0.13; O(l) -1.57 -0.24 1.12; O(l) 0.99 4.29 1.12; O(l) 3.80 -0.26 1.08"}}, "notes_on_the_results": {"doubts": ["Rh(CO)2* on the clean face has a ligand that touches its Rh only by another atom than the usual C, which is 2.59 Å away."]}, "run_times": ["a search for a fragment's layers with the learned potential PET-MAD (84 atoms): 712 s on 16 vCPUs (AMD EPYC).", "anneals by molecular dynamics, and relaxations with a learned potential, and not DFT (74 atoms): 93 s on one shared H100.", "relaxations with a learned potential, and not DFT (74 atoms): 2 s on one shared H100.", "rev-vdW-DF2 relaxation of a slab in our DFT code, 5 runs (74 atoms): 32 to 52 s each on 16 vCPUs (AMD EPYC).", "rev-vdW-DF2 single point on a slab in our DFT code, with a search for lower electronic states, 4 runs (74 to 80 atoms): 20 to 402 s each on 16 vCPUs (AMD EPYC).", "a search for a fragment's poses with the learned potential PET-MAD (70 atoms): 605 s on 16 vCPUs (AMD EPYC).", "a search for a step's saddles with the learned potential PET-MAD, 2 runs (70 to 80 atoms): 454 to 1,812 s each on 16 vCPUs (AMD EPYC).", "a search for a fragment's poses among spectators with the learned potential PET-MAD (80 atoms): 757 s on 16 vCPUs (Intel Xeon).", "rev-vdW-DF2 search for a saddle and its ends in our DFT code, with the learned potential PET-MAD choosing the steps (80 atoms): 880 s on 16 vCPUs (AMD EPYC).", "r²SCAN+rVV10 single point on a slab in our DFT code, with a search for lower electronic states, 2 runs (74 to 80 atoms): 158 to 264 s each on 16 vCPUs (AMD EPYC, Intel Xeon).", "optB88-vdW single point on a slab in our DFT code, with a search for lower electronic states, 2 runs (74 to 80 atoms): 47 to 95 s each on 16 vCPUs (AMD EPYC, Intel Xeon).", "RPBE single point on a slab in our DFT code, with a search for lower electronic states, 2 runs (74 to 80 atoms): 31 to 101 s each on 16 vCPUs (AMD EPYC, Intel Xeon).", "rev-vdW-DF2 force constants of an adsorbate by finite differences in our DFT code (80 atoms): 643 s on 16 vCPUs (AMD EPYC)."]}